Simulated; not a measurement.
{"formula": "K3Ag2PdBr9", "space_group": "P-3m1", "property": "relaxed structure and formation energy", "method": {"name": "r²SCAN+rVV10", "program": "dft"}, "notes": ["A learned potential took the relaxation's first steps, and DFT finished it. No distortion of lower symmetry was looked for, except any that an order of spins or orbitals brings, so the crystal may be unstable against one.", "The hull is built from a list of measured and predicted phases of these elements, in the same method. Most of those were relaxed by a learned potential and then loosely by DFT, which in a few left the potential's cell as it was.", "In our tests the cohesive energies of 22 transition metals missed by 0.4 eV per atom on average, and a compound carries its elements' errors in proportion.", "The states at the Fermi level are averaged over about 0.1 eV.", "A label such as K1 counts that element's sites, in the structure's order.", "The formation energy is relative to bcc K, fcc Ag, fcc Pd (ferromagnetic in r²SCAN+rVV10, unlike the real metal; the moments lower that metal by about 10 meV per Pd atom) and solid Br₂.", "Our list of phases has no other structure of this formula, so none was compared."], "caution": "Some of these results are doubtful; see the notes after them.", "structure": {"cell": {"a": 7.475, "c": 9.066}, "sites": [["K", "1a", 0, 0, 0], ["K", "2d", "1/3", "2/3", 0.315], ["Ag", "2d", "1/3", "2/3", 0.8279], ["Pd", "1b", 0, 0, 0.5], ["Br", "3e", 0.5, 0, 0], ["Br", "6i", 0.1605, 0.8395, 0.6605]], "relaxed_in": "r²SCAN+rVV10", "before_relaxation": {"source": "a calculated one from the Alexandria database", "space_group": "P-3m1", "cell": {"a": 7.633, "c": 9.206}, "sites": [["K", "1a", 0, 0, 0], ["K", "2d", "1/3", "2/3", 0.3107], ["Ag", "2d", "1/3", "2/3", 0.8279], ["Pd", "1b", 0, 0, 0.5], ["Br", "3e", 0.5, 0, 0], ["Br", "6i", 0.1594, 0.8406, 0.6607]]}}, "values": {"formation_energy_eV_per_atom": -1.025, "energy_above_hull_meV_per_atom": 22, "cohesive_energy_eV_per_atom": 2.82, "band_gap_eV": 0.0, "states_at_fermi_level_per_eV_per_atom": 0.21, "unenhanced_sommerfeld_coefficient_mJ_per_K2_per_mol_of_atoms": 0.5, "density_g_per_cm3": 4.39, "volume_Å3_per_atom": 29.25, "magnetic_order": "none", "dimensions_of_bonding": 3, "is_polar": false, "nearest_neighbours_Å": {"Pd–Br": 2.54, "Ag–Br": 2.66, "K–Br": 3.58}, "neighbours": {"K1": "12 Br (6 at 3.71 and 6 at 3.74 Å) [KBr₁₂ cuboctahedron]", "K2": "12 Br (3 at 3.58, 6 at 3.74 and 3 at 3.85 Å) [KBr₁₂ cuboctahedron]", "Ag": "6 Br (3 at 2.66 and 3 at 2.70 Å) [AgBr₆ octahedron]", "Pd": "6 Br at 2.54 Å [PdBr₆ octahedron]", "Br1": "2 Ag at 2.66 Å (180° apart) and 4 K (2 at 3.58 and 2 at 3.74 Å)", "Br2": "1 Pd at 2.54 Å, 1 Ag at 2.70 Å (Pd–Br–Ag 179°) and 4 K (1 at 3.71, 2 at 3.74 and 1 at 3.85 Å)"}, "lowest_mixture_of_other_formulas": [{"formula": "K2PdBr6", "space_group": "P4/mnc", "share_of_atoms": 0.6, "formation_energy_eV_per_atom": -1.112, "structure_is_by_analogy": true}, {"formula": "AgBr", "space_group": "Fm-3m", "share_of_atoms": 0.267, "formation_energy_eV_per_atom": -0.436, "structure_is_from": "the Materials Project"}, {"formula": "KBr", "space_group": "Fm-3m", "share_of_atoms": 0.133, "formation_energy_eV_per_atom": -1.979, "structure_is_from": "the Materials Project"}], "energy_above_that_mixture_meV_per_atom": 22}, "notes_on_the_results": {"notes": ["Through its 6 Br, Ag shares corners with 3 Ag (Ag–Br–Ag 180°) and 3 Pd. Through its 6 Br, Pd shares corners with 6 Ag. That count leaves out K.", "No lower state came from starting with parallel or opposed spins. The first, coarse run had moments, which died in the relaxation.", "In our runs, under 1% of the halogen-rich crystals that began from a measured structure were metals without moments. So the real crystal may distort, split its valences or take moments, and have a gap, though HSE06 seldom opened one in such a metal's own structure."], "on_the_method": {"known_error": "On compounds with a large volume per atom in our tests, it missed measured formation enthalpies by 0.06 eV per atom and volumes by 1.7% on average. Its competing phases and elements may have used any of our builds. Put on one zero, their energies agreed within 0.13 meV per atom in nine of ten, but about one magnetic run in fifty ended in another state."}}, "run_times": {"relaxation_and_ground_state": ["The learned potential PET-MAD, first guess at the structure, which DFT may not use (15 atoms): 13 s on 4 vCPUs (AMD EPYC).", "r²SCAN+rVV10 single point, 2 runs (15 atoms): 25 s (4×4×4 k-mesh, light settings) and 26 s (18 k-points, spin-polarised) on 4 vCPUs (Intel Xeon).", "r²SCAN+rVV10 single point, 11 runs (spin-polarised, light settings): from 11 s (15 atoms, 4×4×4 k-mesh) to 1.8 min (30 atoms, 32 k-points) on 16 vCPUs (Intel Xeon), summing to 5.1 min.", "r²SCAN+rVV10 relaxation, 3 runs (15 atoms): from 24 s (288 k-points, 3 steps) to 37 s (100 k-points, spin-polarised, 6 steps) on 16 vCPUs (Intel Xeon), summing to 96 s.", "r²SCAN+rVV10 single point with band energies (15 atoms, 135 k-points, bands at 74 k-points): 20 s on 16 vCPUs (Intel Xeon).", "Together these used 2.0 vCPU-hours."]}}